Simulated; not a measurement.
{"formula": "Ba2MgBiSb", "space_group": "Cmc2_1", "property": "Seebeck coefficient against doping and temperature", "of": {"carriers": "electrons"}, "method": {"name": "Boltzmann equation at a constant relaxation time, on HSE06's bands with spin–orbit coupling, as our own script fitted them to its levels and r²SCAN's", "program": "The DFT code and BoltzTraP2 26.3.1", "known_error": "In our tests on 16 doped crystals with gaps under 1 eV in r²SCAN, it missed 66 measured coefficients by 20 μV/K in the median, and nine in ten by under 70. Our checks add no k-points between the lines that a note describes, so a value can occasionally be off by several times what they show, above all where many bands cross near an edge, as in a supercell."}, "notes": ["Each mass is that of one parabolic band with as many electrons and the same conductivity or Seebeck coefficient. Those are of the electrons alone, and count the undoped crystal's own among them.", "The values without an axis are for grains of all orientations side by side.", "While one sign of carrier conducts, the coefficient depends on how the relaxation time changes with energy, and not on its length. The second set of values has scattering in proportion to the density of states, which in doped crystals missed measurements by more, nearly always falling short, and sometimes had the wrong sign.", "The highest power factor is sought among the dopings of 10¹⁷ to 10²¹ per cm³ that give the coefficient the carriers' own sign, and leave the Fermi level within 0.5 eV of the gap.", "Doping only moves the Fermi level in the static crystal's bands, which is crude at 10²¹ per cm³. Phonon drag and polarons are left out, and whether the crystal can be so doped or so heated isn't calculated.", "The remaining notes are on the crystal's structure and ground state.", "The ground state's two gaps alone don't show whether spin–orbit coupling has inverted the bands.", "Without spin–orbit coupling, the gap in r²SCAN+rVV10 of a compound of Pb, Bi or Po can be far wider than the real one, as it is in PbTe and Bi₂Te₃.", "With spin–orbit coupling a gap in r²SCAN+rVV10 is usually too narrow, unless the bands are inverted, so it needn't be nearer the real one than the gap without."], "caution": "Some of these results are doubtful; see the notes after them.", "values": {"net_doping_per_cm3": [1e+18, 1e+19, 1e+20, 1e+21], "seebeck_coefficient_microvolt_per_K": {"300 K": [-392, -204, -70, -28], "600 K": [-491, -297, -126, -51], "900 K": [-482, -354, -174, -70]}, "seebeck_coefficient_with_scattering_by_density_of_states_microvolt_per_K": {"300 K": [-338, -152, -31, 2], "600 K": [-426, -233, -71, 10], "900 K": [-433, -284, -106, 8]}, "seebeck_coefficient_by_axis_microvolt_per_K": {"a": {"300 K": [-391, -203, -70, -26], "600 K": [-491, -296, -129, -46], "900 K": [-502, -356, -177, -62]}, "b": {"300 K": [-387, -198, -43, -35], "600 K": [-466, -270, -86, -78], "900 K": [-342, -315, -134, -102]}, "c": {"300 K": [-398, -213, -85, -35], "600 K": [-508, -313, -138, -59], "900 K": [-498, -368, -182, -83]}}, "conductivity_over_relaxation_time_1e18_per_ohm_m_s": {"300 K": [0.079, 0.78, 7.1, 39], "600 K": [0.073, 0.72, 6.5, 38], "900 K": [0.073, 0.64, 5.9, 36]}, "conductivity_over_relaxation_time_by_axis_1e18_per_ohm_m_s": {"a": {"300 K": [0.16, 1.6, 14, 83], "600 K": [0.14, 1.4, 13, 79], "900 K": [0.14, 1.3, 12, 73]}, "b": {"300 K": [0.034, 0.33, 2.6, 6.6], "600 K": [0.028, 0.27, 2.0, 7.1], "900 K": [0.026, 0.21, 1.6, 7.3]}, "c": {"300 K": [0.044, 0.44, 4.9, 27], "600 K": [0.045, 0.46, 4.6, 27], "900 K": [0.049, 0.43, 4.2, 27]}}, "undoped_seebeck_coefficient_microvolt_per_K": {"600 K": -111, "900 K": -100}, "undoped_seebeck_coefficient_with_scattering_by_density_of_states_microvolt_per_K": {"600 K": -196, "900 K": -186}, "undoped_seebeck_coefficient_by_axis_microvolt_per_K": {"a": {"600 K": -251, "900 K": -216}, "b": {"600 K": 323, "900 K": 261}, "c": {"600 K": -178, "900 K": -120}}, "undoped_conductivity_over_relaxation_time_1e18_per_ohm_m_s": {"600 K": 0.0012, "900 K": 0.031}, "undoped_conductivity_over_relaxation_time_by_axis_1e18_per_ohm_m_s": {"a": {"600 K": 0.002, "900 K": 0.055}, "b": {"600 K": 0.00077, "900 K": 0.019}, "c": {"600 K": 0.00068, "900 K": 0.02}}, "undoped_carriers_of_each_sign_per_cm3": {"600 K": 9100000000000000.0, "900 K": 2.8e+17}, "fermi_level_above_the_conduction_band_bottom_eV": {"300 K": [-0.05, 0.02, 0.15, 0.49], "600 K": [-0.16, -0.04, 0.13, 0.48], "900 K": [-0.3, -0.12, 0.1, 0.46]}, "conductivity_mass_in_electron_masses": {"300 K": [0.36, 0.36, 0.4, 0.72], "600 K": [0.39, 0.39, 0.43, 0.75], "900 K": [0.43, 0.44, 0.48, 0.79]}, "seebeck_mass_in_electron_masses": {"300 K": [0.45, 0.46, 0.52, 0.94], "600 K": [0.49, 0.5, 0.52, 0.86], "900 K": [0.52, 0.53, 0.55, 0.8]}, "highest_power_factor_over_relaxation_time_1e10_W_per_m_K2_s": {"300 K": 4.0, "600 K": 11, "900 K": 18}, "doping_at_that_power_factor_per_cm3": {"300 K": 4e+19, "600 K": 8e+19, "900 K": 2e+20}, "seebeck_coefficient_at_that_power_factor_microvolt_per_K": {"300 K": -109, "600 K": -143, "900 K": -140}, "gap_of_these_bands_eV": 0.82}, "structure": {"cell": {"a": 4.957, "b": 18.597, "c": 8.423}, "sites": [["Ba", "4a", 0, 0.033, 0], ["Ba", "4a", 0, 0.2022, 0.3171], ["Mg", "4a", 0, 0.4085, 0.145], ["Bi", "4a", 0, 0.1693, 0.7258], ["Sb", "4a", 0, 0.44, 0.7946]], "relaxed_in": "r²SCAN+rVV10", "starting_structure": "a calculated one from the Open Quantum Materials Database"}, "ground_state": {"method": "r²SCAN+rVV10", "program": "dft", "energy_above_hull_meV_per_atom": 5, "magnetic_order": "none"}, "notes_on_the_results": {"notes": ["The bands are r²SCAN's, corrected by a fit to HSE06's own levels at 36 k-points. Near the edges the fit misses a point that is left out of it by about 4 meV, on average.", "The bands have a gap of 0.82 eV, against a gap of 0.71 eV in r²SCAN with spin–orbit coupling. HSE06 was made self-consistent on a thin k-mesh, which can widen a narrow gap by about 0.05 eV.", "Within 0.3 eV of their bottom, the conduction bands have minima at the zone-boundary point k = (0, 1, 0) (one valley) and at Γ (one valley, 0.09 eV higher). Here k is in the reciprocal axes of the conventional cell. Valleys with a barrier of under 15 meV between them count as one. Where two bands cross, the interpolation can make the crossing look like a valley.", "The sums count the calculated bands' states within 1.2 eV of the band edges, with BoltzTraP2's limit on the Fermi function's argument (fd._FD_XMAX) set to 60. For the second set, our script finds the mean squared velocity at each energy in bins of 0.005 meV, on up to eight randomly shifted k-meshes.", "BoltzTraP2 interpolated the bands from 328 k-points that symmetry leaves distinct, and misses further points near the edges by about 1 meV. The crystal's lattice planes lie up to 9.3 Å apart, so each k-point near a band edge was put on a line of 16 across the zone, at right angles to those planes. As a check, the sums were repeated with lines of half as many, and with a Fourier series that is smoother from one line to the next, each time with other random shifts. That changes the given tables of Seebeck coefficients and conductivities by 5% or less, with a coefficient's size taken as at least 86 μV/K and at most 500.", "The undoped crystal's own electrons and holes change the coefficient by 10 μV/K or more up to 10¹⁸ per cm³ at 900 K, and the second set's often at heavier doping and lower temperature too. Those values hang on the gap, and on giving electrons and holes the same relaxation time.", "The undoped values hang on the gap, and the coefficient above all on the assumption that electrons and holes have the same relaxation time. At 600 K they hold only for a perfect crystal, since a real one's defects can outnumber so few carriers. At 300 K so few carriers cross the gap that they aren't given."]}, "run_times": {"this_property": ["r²SCAN single point, 2 runs (10 atoms): 15 s (24 k-points) and 37 s (144 k-points) on 4 vCPUs (AMD EPYC).", "r²SCAN single point with band energies, 2 runs (10 atoms, 24 k-points): 18 s (bands at 9 k-points) and 37 s (bands at 47 k-points) on 4 vCPUs (AMD EPYC).", "r²SCAN+SOC single point with band energies, 7 runs (10 atoms, 24 k-points): from 12 s (bands at 6 k-points) to 56 s (bands at 75 k-points) on 16 vCPUs (AMD EPYC), summing to 3.6 min.", "Gaussian-process model of a hybrid's correction to the bands, 3 runs: 1 to 2 s each on 4 vCPUs (AMD EPYC), summing to 4 s.", "HSE06+SOC single point with band energies, 2 runs (10 atoms, 12 k-points, light settings): 3.4 min (bands at 12 k-points) and 6.4 min (bands at 18 k-points) on 16 vCPUs (AMD EPYC).", "r²SCAN+SOC single point with band energies, 2 runs (10 atoms, 24 k-points, bands at 87 k-points): 2.1 to 2.3 min each on 16 vCPUs (Intel Xeon).", "BoltzTraP2, band interpolation and Boltzmann transport, 3 runs (10 atoms, 18 bands): from 34 s to 48 s (both of those: 328 irreducible k-points) on 4 vCPUs (AMD EPYC), summing to 2.1 min.", "BoltzTraP2, band interpolation and search for valleys (10 atoms, 18 bands, 160 irreducible k-points): 11 s on 4 vCPUs (AMD EPYC).", "Together these used 5.0 vCPU-hours."]}}